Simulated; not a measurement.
{"formula": "Sr2FePtO6", "space_group": "P2_1/c", "property": "electric field gradients and quadrupole couplings", "method": {"name": "r²SCAN+U (U = 2.5 eV on Fe)", "program": "dft", "known_error": "In our tests on 74 crystals, none a known magnet or with a U, 83 quadrupole couplings lay typically 10% from the measured ones, but small ones can be far off, and in four salts with nearly degenerate d orbitals Fe's Mössbauer splittings were mostly 1.6 to 3 times too large."}, "notes": ["The gradients are for atoms at rest. Vzz is the tensor's principal value of largest size. A coupling is the size of eQVzz/h, for the isotope's tabulated quadrupole moment Q (Stone, IAEA, INDC(NDS)-0833, 2021). A site's number counts its element's sites in the structure's order.", "Spin–orbit coupling is left out, which can move the gradients at and beside Pt. In our tests it moved some heavy elements' by next to nothing, and Bi's in Bi₂Se₃ by over half.", "The gradients are those of the magnetic state, whose order, uneven filling of the orbitals or slight distortion can give a site a gradient or an asymmetry that the structure's symmetry forbids. Where it makes a site's atoms differ, the largest is given. An NQR line leaves out the hyperfine field of that order, which would split it.", "The remaining notes are on the crystal's structure and ground state.", "The magnetic orders were compared without spin–orbit coupling, which is strong on Pt, and can change which is lowest.", "r²SCAN+U can choose the wrong magnetic order, or give one to a crystal that really has none."], "caution": "Some of these results are doubtful; see the notes after them.", "structure": {"cell": {"a": 5.592, "b": 5.553, "c": 9.651, "beta": 125.39}, "sites": [["Sr", "4e", 0.252, 0.0144, 0.7499], ["Fe", "2a", 0, 0, 0], ["Pt", "2d", 0.5, 0, 0.5], ["O", "4e", 0.2024, 0.0031, 0.2509], ["O", "4e", 0.2555, 0.7282, 0.0252], ["O", "4e", 0.2972, 0.2299, 0.025]], "relaxed_in": "r²SCAN+U (U = 2.5 eV on Fe)", "starting_structure": "a calculated one from the Alexandria database"}, "values": {"sites": {"Sr": {"Vzz_1e21_V_per_m2": -3.26, "asymmetry": 0.67, "isotope": "87Sr", "quadrupole_coupling_size_MHz": 24.0, "highest_NQR_line_MHz": 3.86}, "Fe": {"Vzz_1e21_V_per_m2": 0.2, "asymmetry": 0.95}, "Pt": {"Vzz_1e21_V_per_m2": null}, "O1": {"Vzz_1e21_V_per_m2": 12.5, "asymmetry": 0.07, "Vzz_axis": "towards a neighbouring Pt", "isotope": "17O", "quadrupole_coupling_size_MHz": 7.71, "highest_NQR_line_MHz": 2.31}, "O2": {"Vzz_1e21_V_per_m2": 12.5, "asymmetry": 0.05, "Vzz_axis": "towards a neighbouring Pt", "isotope": "17O", "quadrupole_coupling_size_MHz": 7.72, "highest_NQR_line_MHz": 2.32}, "O3": {"Vzz_1e21_V_per_m2": 12.4, "asymmetry": 0.07, "Vzz_axis": "towards a neighbouring Pt", "isotope": "17O", "quadrupole_coupling_size_MHz": 7.67, "highest_NQR_line_MHz": 2.3}}}, "ground_state": {"method": "r²SCAN+U", "program": "dft", "energy_above_hull_meV_per_atom": 0, "magnetic_order": "ferromagnetic", "kind_of_order_is_decided_in_this_method": false}, "notes_on_the_results": {"notes": ["In 10²¹ V/m², Vzz comes out as +1.67 (asymmetry 0.72) at Pt. That isn't given as a value, since it's what is left of large parts that cancel, on which our codes have disagreed.", "By Löwdin's projections, O1's p orbital along the axis of Vzz holds 1.49 electrons, and the two across it 1.75 each on average; O2's p orbital along the axis of Vzz holds 1.49 electrons, and the two across it 1.75 each on average; O3's p orbital along the axis of Vzz holds 1.49 electrons, and the two across it 1.75 each on average. These counts move charge from anions to cations, so they compare only between sites with like neighbours, and to about 0.03 electron. In our tests such counts followed large changes of a gradient, but not always those of about 10%.", "At Sr and Fe, a coarser mesh of k-points may change the gradient by up to a quarter, or by 0.04 × 10²¹ V/m² where it is small.", "Where the asymmetry is near 1, Vzz's sign and axis say little.", "The remaining notes are on the crystal's structure and ground state.", "The magnetic order is undecided, since the lowest states are too close to rank with confidence.", "The electrons with a U may settle in several states, and this is the lowest that a search found in this cell.", "The crystal comes out as a metal with its U, which suits insulators: a U favours moments, and an order of charges or orbitals that would open a gap can be missed.", "Spin–orbit coupling takes the ground state's density of states at the Fermi level from 0.32 to 0.40 per eV per atom."]}, "run_times": {"this_property": ["r²SCAN+U single point with electric field gradients, 2 runs (20 atoms, spin-polarised): 69 s (378 k-points) and 2.2 min (768 k-points) on 16 vCPUs (AMD EPYC).", "r²SCAN+U single point (20 atoms, 400 k-points, spin-polarised): 99 s on 16 vCPUs (AMD EPYC).", "Together these used 80 vCPU-minutes."]}}